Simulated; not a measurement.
{"formula": "RuIn3", "space_group": "P4_2/mnm", "property": "Seebeck coefficient against doping and temperature", "of": {"carriers": "electrons"}, "method": {"name": "Boltzmann equation at a constant relaxation time, on HSE06's bands with spin–orbit coupling, as our own script fitted them to its levels and r²SCAN's", "program": "The DFT code and BoltzTraP2 26.3.1", "known_error": "In our tests on 16 doped crystals with gaps under 1 eV in r²SCAN, it missed 66 measured coefficients by 20 μV/K in the median, and nine in ten by under 70."}, "notes": ["BoltzTraP2 interpolated the bands from 217 k-points that symmetry leaves distinct, and misses further points near the edges by about 2 meV.", "In an intermetallic compound of a transition metal, HSE06 can make the gap far too wide.", "The undoped values hang on the gap, and the coefficient above all on the assumption that electrons and holes have the same relaxation time. At 300 K they hold only for a perfect crystal, since a real one's defects can outnumber so few carriers. At 300 K the coefficient can be tens of μV/K off, since the sums count no state over 18 kT from the Fermi level.", "Each mass is that of one parabolic band with as many electrons and the same conductivity or Seebeck coefficient. Those are of the electrons alone, and count the undoped crystal's own among them.", "The values without an axis are for grains of all orientations side by side.", "While one sign of carrier conducts, the coefficient depends on how the relaxation time changes with energy, and not on its length. The second set of values has scattering in proportion to the density of states, which in doped crystals missed measurements by more, nearly always falling short, and sometimes had the wrong sign.", "Doping only moves the Fermi level in the static crystal's bands, which is crude at 10²¹ per cm³. Phonon drag and polarons are left out, and whether the crystal can be so doped or so heated isn't calculated.", "The remaining notes are on the crystal's structure and ground state.", "In an intermetallic compound, boride, carbide or silicide of a transition metal, the gap in r²SCAN can be too wide as well as too narrow."], "caution": "Some of these results are doubtful; see the notes after them.", "structure": {"cell": {"a": 7.023, "c": 7.298}, "sites": [["Ru", "4f", 0.1561, 0.1561, 0], ["In", "4c", 0, 0.5, 0], ["In", "8j", 0.3449, 0.3449, 0.2636]], "relaxed_in": "r²SCAN", "starting_structure": "a calculated one from the Materials Project"}, "values": {"net_doping_per_cm3": [1e+18, 1e+19, 1e+20, 1e+21], "seebeck_coefficient_microvolt_per_K": {"300 K": [-529, -334, -162, -90], "600 K": [-82, -470, -298, -154], "900 K": [238, 57, -343, -196]}, "seebeck_coefficient_with_scattering_by_density_of_states_microvolt_per_K": {"300 K": [-450, -255, -81, 24], "600 K": [137, -348, -184, -45], "900 K": [291, 209, -214, -118]}, "seebeck_coefficient_by_axis_microvolt_per_K": {"a": {"300 K": [-532, -337, -170, -101], "600 K": [-120, -480, -306, -153], "900 K": [230, 40, -345, -192]}, "c": {"300 K": [-526, -330, -153, -75], "600 K": [-42, -460, -290, -154], "900 K": [246, 75, -340, -201]}}, "conductivity_over_relaxation_time_1e18_per_ohm_m_s": {"300 K": [0.03, 0.3, 2.5, 13], "600 K": [0.037, 0.17, 1.6, 11], "900 K": [0.48, 0.41, 1.2, 10]}, "conductivity_over_relaxation_time_by_axis_1e18_per_ohm_m_s": {"a": {"300 K": [0.023, 0.22, 1.9, 11], "600 K": [0.028, 0.13, 1.2, 9.5], "900 K": [0.37, 0.32, 0.99, 8.3]}, "c": {"300 K": [0.045, 0.45, 3.8, 16], "600 K": [0.055, 0.24, 2.2, 15], "900 K": [0.72, 0.6, 1.7, 14]}}, "undoped_seebeck_coefficient_microvolt_per_K": {"300 K": 428, "600 K": 324, "900 K": 254}, "undoped_seebeck_coefficient_with_scattering_by_density_of_states_microvolt_per_K": {"300 K": 566, "600 K": 403, "900 K": 297}, "undoped_seebeck_coefficient_by_axis_microvolt_per_K": {"a": {"300 K": 426, "600 K": 298, "900 K": 248}, "c": {"300 K": 430, "600 K": 350, "900 K": 261}}, "undoped_conductivity_over_relaxation_time_1e18_per_ohm_m_s": {"300 K": 6.6e-05, "600 K": 0.044, "900 K": 0.5}, "undoped_conductivity_over_relaxation_time_by_axis_1e18_per_ohm_m_s": {"a": {"300 K": 5e-05, "600 K": 0.032, "900 K": 0.38}, "c": {"300 K": 9.9e-05, "600 K": 0.067, "900 K": 0.74}}, "undoped_carriers_of_each_sign_per_cm3": {"300 K": 640000000000000.0, "600 K": 5.9e+17, "900 K": 8.7e+18}, "fermi_level_above_the_conduction_band_bottom_eV": {"300 K": [-0.09, -0.03, 0.04, 0.15], "600 K": [-0.26, -0.15, -0.03, 0.11], "900 K": [-0.31, -0.28, -0.13, 0.07]}, "conductivity_mass_in_electron_masses": {"300 K": [0.94, 0.95, 1.1, 2.2], "600 K": [1.7, 1.7, 1.8, 2.5], "900 K": [2.3, 2.3, 2.4, 2.8]}, "seebeck_mass_in_electron_masses": {"300 K": [1.3, 1.3, 1.5, 3.2], "600 K": [2.2, 2.2, 2.3, 3.2], "900 K": [2.8, 2.8, 2.8, 3.1]}, "highest_power_factor_over_relaxation_time_1e10_W_per_m_K2_s": {"300 K": 10, "600 K": 27, "900 K": 39}, "doping_at_that_power_factor_per_cm3": {"300 K": 1e+21, "600 K": 1e+21, "900 K": 1e+21}, "seebeck_coefficient_at_that_power_factor_microvolt_per_K": {"300 K": -90, "600 K": -154, "900 K": -196}, "with_a_coefficient_of_at_least_100_microvolt_per_K": {"highest_power_factor_over_relaxation_time_1e10_W_per_m_K2_s": {"300 K": 8.8}, "doping_at_that_power_factor_per_cm3": {"300 K": 6e+20}, "seebeck_coefficient_at_that_power_factor_microvolt_per_K": {"300 K": -100}}, "gap_of_these_bands_eV": 0.56}, "ground_state": {"method": "r²SCAN", "program": "dft", "energy_above_hull_meV_per_atom": 0, "magnetic_order": "none"}, "notes_on_the_results": {"notes": ["The bands are r²SCAN's, corrected by a fit to HSE06's own levels at 48 k-points. Near the edges the fit misses a point that is left out of it by about 10 meV, on average.", "The bands have a gap of 0.56 eV, against a gap of 0.39 eV in r²SCAN with spin–orbit coupling.", "Within 0.3 eV of their bottom, the conduction bands have minima at a point near k = (0, 0, 0.4) (2 valleys) and at M (one valley, 0.20 eV higher). Here k is in the reciprocal axes of the conventional cell. Near the conduction band's bottom the fit misses one of HSE06's own levels by 58 meV, so a valley there may be only the fit's, and the electrons' masses and coefficients may be well off. Valleys with a barrier of under 15 meV between them count as one.", "The undoped crystal's own electrons and holes change the coefficient by 10 μV/K or more up to 10¹⁹ per cm³ at 600 K and up to 10²⁰ at 900 K, and the second set's often at heavier doping and lower temperature too. Those values, of which some even have their sign reversed, hang on the gap, and on giving electrons and holes the same relaxation time.", "The highest power factor is sought among the dopings of 10¹⁷ to 10²¹ per cm³ that give the coefficient the carriers' own sign, and leave the Fermi level within 0.5 eV of the gap. At 300, 600 and 900 K it is still rising at one of those limits. At 300 K its coefficient is under 100 μV/K in size, so the carriers' own conduction of heat would leave a poor thermoelectric."]}, "run_times": {"this_property": ["r²SCAN+SOC single point with band energies, 10 runs (16 atoms, 48 k-points): from 16 s (bands at 6 k-points) to 52 s (bands at 48 k-points) on 16 vCPUs (AMD EPYC), summing to 5.0 min.", "Gaussian-process model of a hybrid's correction to the bands, 4 runs: 2 s each on 4 vCPUs (AMD EPYC), summing to 8 s.", "HSE06+SOC single point with band energies, 7 runs (16 atoms, 3×3×3 k-mesh, bands at 6 k-points, light settings): 3.7 to 5.2 min each on 16 vCPUs (AMD EPYC), summing to 31 min.", "BoltzTraP2, band interpolation and Boltzmann transport (16 atoms, 12 bands, 217 irreducible k-points): 7 s on 4 vCPUs (AMD EPYC).", "BoltzTraP2, band interpolation and search for valleys (16 atoms, 12 bands, 217 irreducible k-points): 7 s on 4 vCPUs (AMD EPYC).", "Together these used 9.5 vCPU-hours."]}}